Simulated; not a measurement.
{"material": "amorphous Tb₀.₆In₀.₄O₁.₅ on monolayer WSe₂", "family": "amorphous insulators on monolayer channels", "design": {"channel": "WSe2", "host": "Tb", "guest": "In", "share": 0.4, "nitrogen": 0}, "what": "one cell of amorphous Tb₀.₆In₀.₄O₁.₅", "formula": "In16Tb24O60", "method": "Quenched from the melt with the learned potential PET-MAD, which also gave the vibrations, and relaxed with its cell in r²SCAN (our DFT code). The gap with vibrations is from one snapshot, so its difference from the gap at rest is noisy. A gap is at Γ. It passes over one filled level for every 20 anions, and up to as many empty ones that are spread over fewer than ten atoms. The optical permittivity is from r²SCAN in VASP.", "check_against_measurements": {"summary": "This method failed its check, against 20 barriers for holes by photoemission on MoS₂ and WS₂ of one or more layers. A change of insulator was 1.31 eV off (root mean square), where 0.5 was allowed and predicting no change gives 1.28. The values were 1.0 eV off, and the worst, one each of TiO₂ and ZnO, 2.5 eV. Three changes of channel on silica were 0.95 eV off, against 0.57. Six conduction edges by internal photoemission were from 0.4 eV too low to 1.4 eV too high. These figures are from before hydrogen was tethered to the anions in the melt. The channel's gap, which the barrier for electrons subtracts, is unchecked, as are the density, the permittivity and the bonds.", "properties": {}}, "known_limit": "Where our DFT code holds a lanthanide's 4f shell in the core, it uses pslibrary's PAW files with an added f projector. That projector was set by agreement with VASP, so a repeat in VASP isn't wholly independent.", "caveats": ["The learned potential treated Tb as Y. DFT has Tb with its 4f shell in the core, so the edges leave out any 4f levels.", "By our own rule, a cell is partly crystallised if its cations' strongest Bragg peak is over half a perfect crystal's. Glassy ones have 0.15 to 0.4 of it, and some lie between.", "The hybrid's gaps of these glasses can miss those of real films by about 2 eV either way. Silica's is 9.9 eV against a measured 8.9 (Afanas'ev and Stesmans, 2000)."], "quench_ps": 13.8, "partly_crystallised": false, "density_g_cm3": 7.545, "optical_permittivity_zz": 4.008, "gap_ev": {"r2scan": 2.707, "hse06": 3.68, "dielectric_dependent_pbe0": 4.409, "dielectric_dependent_pbe0_with_vibrations": 4.328}, "cations": {"In": {"anions_around": 5.062, "median_bond_angstrom": 2.124}, "Tb": {"anions_around": 6.5, "median_bond_angstrom": 2.324}}, "largest_force_left_ev_angstrom": 0.043, "structure_from_learned_potential": {"lattice_angstrom": [[11.333, 0.0, 0.0], [0.0, 11.333, 0.0], [0.0, 0.0, 11.333]], "sites_fractional": [["In", 0.8111, 0.1403, 0.1637], ["In", 0.4721, 0.3453, 0.2194], ["In", 0.5802, 0.3811, 0.7551], ["Tb", 0.4498, 0.8051, 0.9952], ["Tb", 0.4038, 0.928, 0.4873], ["O", 0.405, 0.6061, 0.6413], ["O", 0.2809, 0.0751, 0.5463], ["In", 0.3085, 0.044, 0.8536], ["O", 0.4073, 0.9859, 0.2857], ["O", 0.4542, 0.8743, 0.6686], ["O", 0.894, 0.4951, 0.3114], ["O", 0.9465, 0.8483, 0.3427], ["O", 0.1651, 0.7446, 0.2316], ["In", 0.5762, 0.0463, 0.2817], ["O", 0.682, 0.535, 0.7754], ["O", 0.0861, 0.3253, 0.3493], ["O", 0.9268, 0.9412, 0.6148], ["O", 0.8306, 0.4946, 0.0217], ["Tb", 0.8623, 0.822, 0.7518], ["O", 0.9417, 0.4631, 0.7974], ["Tb", 0.0811, 0.3315, 0.7092], ["O", 0.9012, 0.2495, 0.0408], ["In", 0.7223, 0.5224, 0.3676], ["O", 0.9614, 0.2117, 0.8119], ["Tb", 0.5626, 0.7039, 0.6837], ["O", 0.4382, 0.226, 0.0729], ["Tb", 0.0717, 0.9205, 0.218], ["Tb", 0.3739, 0.2256, 0.6459], ["O", 0.0385, 0.7259, 0.7962], ["O", 0.5212, 0.0945, 0.5437], ["O", 0.8846, 0.6887, 0.5989], ["O", 0.9386, 0.9437, 0.8956], ["O", 0.9827, 0.7569, 0.0773], ["Tb", 0.5732, 0.1347, 0.9562], ["O", 0.7085, 0.047, 0.8176], ["Tb", 0.7979, 0.8365, 0.4647], ["Tb", 0.8504, 0.1154, 0.6826], ["Tb", 0.9701, 0.6665, 0.2695], ["O", 0.163, 0.5361, 0.6596], ["O", 0.1685, 0.9622, 0.7827], ["Tb", 0.8206, 0.8645, 0.0401], ["O", 0.198, 0.5046, 0.9201], ["O", 0.8097, 0.7176, 0.9061], ["O", 0.6306, 0.3182, 0.9282], ["O", 0.0724, 0.5065, 0.1364], ["In", 0.9154, 0.3995, 0.1586], ["In", 0.1995, 0.191, 0.4241], ["Tb", 0.8219, 0.3388, 0.8843], ["O", 0.7582, 0.6963, 0.315], ["O", 0.4125, 0.7086, 0.1496], ["Tb", 0.3041, 0.0934, 0.1573], ["O", 0.1967, 0.8226, 0.5309], ["O", 0.553, 0.5014, 0.2932], ["In", 0.1404, 0.4631, 0.4775], ["O", 0.1739, 0.2385, 0.0706], ["O", 0.5091, 0.3508, 0.5743], ["O", 0.4005, 0.3948, 0.7937], ["O", 0.7445, 0.2965, 0.7044], ["O", 0.0774, 0.6312, 0.4334], ["Tb", 0.0345, 0.1197, 0.9698], ["Tb", 0.9887, 0.5888, 0.9343], ["Tb", 0.1133, 0.9867, 0.6007], ["O", 0.5122, 0.676, 0.8721], ["O", 0.1613, 0.0602, 0.3022], ["O", 0.2283, 0.2126, 0.8146], ["O", 0.2311, 0.3211, 0.5612], ["In", 0.6357, 0.2383, 0.492], ["Tb", 0.5647, 0.7371, 0.2687], ["Tb", 0.4558, 0.5241, 0.4789], ["Tb", 0.3078, 0.336, 0.9553], ["O", 0.2858, 0.5171, 0.3714], ["O", 0.4276, 0.7354, 0.4163], ["O", 0.3411, 0.4471, 0.121], ["O", 0.6683, 0.0427, 0.1123], ["O", 0.93, 0.0135, 0.1225], ["O", 0.979, 0.4123, 0.5639], ["O", 0.5893, 0.2255, 0.3077], ["O", 0.4652, 0.1243, 0.7891], ["O", 0.6304, 0.8993, 0.3719], ["In", 0.1095, 0.8483, 0.9208], ["In", 0.0725, 0.6907, 0.6123], ["In", 0.1931, 0.3705, 0.2081], ["Tb", 0.9131, 0.2773, 0.4427], ["O", 0.6372, 0.5986, 0.5267], ["O", 0.1691, 0.9869, 0.0414], ["O", 0.8333, 0.2748, 0.2686], ["O", 0.3214, 0.2557, 0.2915], ["O", 0.0327, 0.1695, 0.5721], ["O", 0.6972, 0.8484, 0.6455], ["In", 0.2481, 0.7054, 0.3884], ["In", 0.3025, 0.568, 0.7822], ["O", 0.64, 0.7705, 0.0785], ["In", 0.5855, 0.9982, 0.691], ["Tb", 0.8167, 0.502, 0.6321], ["Tb", 0.6713, 0.6053, 0.9619], ["Tb", 0.2501, 0.623, 0.0983], ["O", 0.2644, 0.7438, 0.9437], ["O", 0.7513, 0.385, 0.4832], ["O", 0.785, 0.1321, 0.5017], ["O", 0.4188, 0.999, 0.9927]]}, "structure_after_r2scan": {"lattice_angstrom": [[11.388, 0.38, -0.064], [0.38, 11.438, -0.341], [-0.064, -0.341, 11.193]], "sites_fractional": [["In", 0.8195, 0.1551, 0.1549], ["In", 0.4689, 0.3316, 0.221], ["In", 0.578, 0.3729, 0.7693], ["Tb", 0.4477, 0.8163, 0.0046], ["Tb", 0.3968, 0.9589, 0.4484], ["O", 0.3859, 0.621, 0.648], ["O", 0.2742, 0.0761, 0.5637], ["In", 0.3322, 0.0329, 0.7999], ["O", 0.4444, 0.9456, 0.226], ["O", 0.4312, 0.9194, 0.6692], ["O", 0.8933, 0.4993, 0.3224], ["O", 0.9144, 0.8436, 0.2904], ["O", 0.1756, 0.7314, 0.2533], ["In", 0.5999, 0.0277, 0.2592], ["O", 0.6882, 0.5097, 0.8041], ["O", 0.0783, 0.3129, 0.3368], ["O", 0.9253, 0.9335, 0.6202], ["O", 0.8369, 0.5081, 0.0287], ["Tb", 0.8398, 0.8454, 0.7693], ["O", 0.9377, 0.4603, 0.7965], ["Tb", 0.0765, 0.3321, 0.7084], ["O", 0.9122, 0.2536, 0.038], ["In", 0.7146, 0.5183, 0.3693], ["O", 0.9674, 0.205, 0.8029], ["Tb", 0.5295, 0.7392, 0.6664], ["O", 0.4441, 0.2163, 0.068], ["Tb", 0.0909, 0.9122, 0.2292], ["Tb", 0.3709, 0.238, 0.6398], ["O", 0.031, 0.7332, 0.8041], ["O", 0.5115, 0.1085, 0.5258], ["O", 0.8654, 0.6924, 0.6116], ["O", 0.9386, 0.9445, 0.9217], ["O", 0.0234, 0.7499, 0.074], ["Tb", 0.5846, 0.1245, 0.9488], ["O", 0.7223, 0.0367, 0.7948], ["Tb", 0.793, 0.8317, 0.4629], ["Tb", 0.8489, 0.1213, 0.6676], ["Tb", 0.9806, 0.6555, 0.2654], ["O", 0.1474, 0.5368, 0.6633], ["O", 0.1615, 0.98, 0.8117], ["Tb", 0.8429, 0.8674, 0.0789], ["O", 0.1899, 0.498, 0.923], ["O", 0.8221, 0.729, 0.9238], ["O", 0.6385, 0.3003, 0.9356], ["O", 0.0735, 0.499, 0.1454], ["In", 0.9144, 0.4048, 0.1604], ["In", 0.1873, 0.1809, 0.4252], ["Tb", 0.8215, 0.3442, 0.8847], ["O", 0.7361, 0.6896, 0.3296], ["O", 0.4291, 0.6815, 0.1323], ["Tb", 0.3172, 0.0824, 0.141], ["O", 0.1698, 0.8162, 0.5545], ["O", 0.5455, 0.4777, 0.3076], ["In", 0.1268, 0.4635, 0.4771], ["O", 0.1839, 0.2226, 0.0595], ["O", 0.5089, 0.3517, 0.5801], ["O", 0.3983, 0.4063, 0.7974], ["O", 0.7374, 0.2858, 0.7025], ["O", 0.0642, 0.6347, 0.4392], ["Tb", 0.0442, 0.1078, 0.9656], ["Tb", 0.9923, 0.5908, 0.9345], ["Tb", 0.1104, 0.9898, 0.6213], ["O", 0.5497, 0.7347, 0.8595], ["O", 0.2214, 0.019, 0.3274], ["O", 0.2385, 0.2157, 0.7931], ["O", 0.218, 0.3205, 0.5535], ["In", 0.6334, 0.2398, 0.4811], ["Tb", 0.5536, 0.7489, 0.2724], ["Tb", 0.4573, 0.5129, 0.4924], ["Tb", 0.3109, 0.3255, 0.9476], ["O", 0.2824, 0.517, 0.3953], ["O", 0.4183, 0.7616, 0.429], ["O", 0.3332, 0.4349, 0.1279], ["O", 0.6983, 0.0366, 0.1006], ["O", 0.9566, 0.0334, 0.1472], ["O", 0.9692, 0.4119, 0.5609], ["O", 0.5866, 0.2053, 0.2988], ["O", 0.4799, 0.1457, 0.781], ["O", 0.6209, 0.9083, 0.3873], ["In", 0.1187, 0.8414, 0.9265], ["In", 0.0505, 0.6951, 0.6218], ["In", 0.1914, 0.3562, 0.2036], ["Tb", 0.9047, 0.2818, 0.4307], ["O", 0.6249, 0.5989, 0.5432], ["O", 0.1807, 0.9618, 0.0644], ["O", 0.8065, 0.3006, 0.2576], ["O", 0.319, 0.2404, 0.2913], ["O", 0.0288, 0.1622, 0.5505], ["O", 0.6812, 0.855, 0.6305], ["In", 0.2467, 0.7009, 0.4211], ["In", 0.2845, 0.5733, 0.7854], ["O", 0.6437, 0.7918, 0.0998], ["In", 0.5865, 0.0156, 0.6668], ["Tb", 0.8029, 0.511, 0.6402], ["Tb", 0.6803, 0.6316, 0.9686], ["Tb", 0.2561, 0.6164, 0.0998], ["O", 0.2786, 0.7244, 0.9289], ["O", 0.7412, 0.387, 0.4877], ["O", 0.7865, 0.1321, 0.4793], ["O", 0.4167, 0.0035, 0.9638]]}, "run_times": ["r²SCAN and HSE06 on the channel in our DFT code, 2 runs (3 to 12 atoms): 24 to 45 s each on 16 vCPUs (AMD EPYC, Intel Xeon).", "melt, quench and vibrations of the glass with PET-MAD, 6 runs (100 atoms): 1,605 to 2,419 s each on 4 vCPUs (AMD EPYC).", "r²SCAN relaxation of the glass in our DFT code, 6 runs (100 atoms): 94 to 527 s each on 16 vCPUs (AMD EPYC).", "levels of the glass in our DFT code, once with HSE06 and twice with dielectric-dependent PBE0, 6 runs (100 atoms): 306 to 399 s each on 16 vCPUs (AMD EPYC, Intel Xeon).", "melt and quench of the film with PET-MAD, 16 runs (137 atoms): 2,059 to 2,475 s each on 4 vCPUs (AMD EPYC).", "relaxation of the sheet on the film with PET-MAD and D3, 16 runs (173 atoms): 570 to 3,611 s each on 4 vCPUs (AMD EPYC).", "r²SCAN+rVV10 relaxation of the stack in our DFT code, 16 runs (173 atoms): 100 to 329 s each on 16 vCPUs (AMD EPYC, Intel Xeon)."]}